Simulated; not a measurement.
{"formula": "SrAg2Sb2", "space_group": "P4/nmm", "property": "orbital make-up of the electronic states", "method": {"name": "r²SCAN+rVV10, with Löwdin's projections of the states", "program": "our DFT code", "known_error": "In our tests on 61 crystals, our DFT code and VASP agreed within 0.05 eV on a centre and 1 point on a share nine times in ten, but another choice of orbitals often changes a share by 10 to 60% of itself, and typically moves a centre by 0.1 eV, or by 0.3 for an early metal's d and 0.7 for a metal's p."}, "notes": ["Our DFT code projects the states on free atoms' orbitals, made orthogonal by Löwdin's method, and our own script averages over energy, so counts and shares are approximate.", "A shell's centre is the mean energy of the middle 80% of its filled states, over all its element's atoms, and its marks are the means around their 10% and 90% points. Its count includes its share of the bonds, so a formally empty shell has one too.", "Energies are from the Fermi level, and states are counted down to −12 eV, or −17 for Sb 5s and Sb 5p. A shell may have gaps between its marks, so its centre is a mean and needn't be a level. Weight in a distant band can pull a mark far out, and the centre too.", "Densities of states are of both spins, and are converged to about 5%, except beside narrow peaks and in dips. Those at the Fermi level are averaged over about 0.1 eV, so beside a steep edge they take in its tail.", "The rest of the states lies in shells that aren't named, such as most elements' outer s, or in no orbital, as between the atoms. Most metals' empty p shells aren't projected on, so their neighbours' counts and shares take in part of that weight.", "The empty d shell of Sr is projected on for the shares, and not for the counts.", "The d shell of Sr is wide enough to take in part of the neighbours' states, so its weight at the Fermi level can be too high.", "These states are calculated without spin–orbit coupling, which would split Sb 5p."], "values": {"filled_shells": {"Ag 4d": {"electrons_per_atom": 9.8, "centre_eV": -5.11, "lower_mark_eV": -5.9, "upper_mark_eV": -3.8}, "Sb 5s": {"electrons_per_atom": 1.8, "centre_eV": -9.46, "lower_mark_eV": -11.1, "upper_mark_eV": -3.7}, "Sb 5p": {"electrons_per_atom": 4.1, "centre_eV": -2.92, "lower_mark_eV": -5.9, "upper_mark_eV": -0.7}}, "states_at_the_fermi_level_per_eV_per_atom": 0.25, "mean_states_per_eV_per_atom_in_ranges_from_the_fermi_level": {"−1.5 to 0 eV": 0.41, "−0.3 to 0 eV": 0.28, "0 to 0.3 eV": 0.22, "0 to 1.5 eV": 0.15}, "shares_at_the_fermi_level_percent": {"Sb 5p": 67, "Sr 4d": 12, "Ag 4d": 11, "Sb 5s": 5, "the rest": 6}, "states_at_the_fermi_level_per_eV_per_atom_of_its_element": {"Sr 4d": 0.15, "Ag 4d": 0.069, "Sb 5s": 0.032, "Sb 5p": 0.42}}, "structure": {"origin_choice": 2, "cell": {"a": 4.647, "c": 11.916}, "sites": [["Sr", "2c", 0.25, 0.25, 0.2371], ["Ag", "2a", 0.75, 0.25, 0], ["Ag", "2c", 0.25, 0.25, 0.6399], ["Sb", "2b", 0.75, 0.25, 0.5], ["Sb", "2c", 0.25, 0.25, 0.8638]], "relaxed_in": "r²SCAN+rVV10", "starting_structure": "a calculated one from the Open Quantum Materials Database"}, "ground_state": {"method": "r²SCAN+rVV10", "program": "our DFT code", "energy_above_hull_meV_per_atom": 31, "magnetic_order": "none"}, "notes_on_the_results": {"notes": ["Within 1.5 eV of the Fermi level the density of states, per eV and atom and averaged over about 0.1 eV, is highest (0.61) at the lower end of that range. Within 1.5 eV of the Fermi level it is lowest (0.091) at +0.85 eV.", "The remaining notes are on the crystal's structure and ground state.", "The crystal's relaxation began in space group P2_1/m with 10 atoms in the primitive cell, and ended within 0.03 Å of the higher symmetry of space group P4/nmm."]}, "run_times": {"this_property": ["Our DFT code, r²SCAN+rVV10 single point with density of states, 2 runs (10 atoms, 192 k-points, 1,176-point k-mesh for the density of states): 40 to 42 s each on 16 vCPUs (AMD EPYC).", "Of these, the runs added for the analysis of the shells (methods run: r²SCAN+rVV10) used 11 vCPU-minutes.", "Of these, the runs added for the analysis of the Fermi level (methods run: r²SCAN+rVV10) used 11 vCPU-minutes.", "A calculation may also rest on runs that weren't added for it."]}}